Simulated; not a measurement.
{"title": "HCl breaking the Sn–Si dimer bond of (*Si)₂(*SiCl)SnCl, on Si(100)-(2×1), with one Cl on each dimer atom", "sort": "cleavage of a dimer bond", "process": "chemical etching, by neutral molecules or atoms in a vacuum, with no ions, light or solvent", "equation": "(*Si)₂(*SiCl)SnCl + HCl(g) → (*Si)₂SnCl₂ + *SiHCl", "notation": "A star marks an atom that is bound to the rest of the solid, a dot a dangling bond, and (g) one molecule or atom in the gas.", "surface": "Si(100)-(2×1), with one Cl on each dimer atom. Sn took the place of the reacting Si atom.", "molecules": ["HCl, hydrogen chloride"], "series": [{"series": "A molecule breaks one of a surface atom's bonds (the proton's relay: none; the surface: Si(100)-(2×1), with one Cl on each dimer atom; the site: 1; the bond: to *SiCl (a dimer bond); the atom's end groups: Cl; the atom's bonds to the solid: 3; the reacting element: Sn)", "what_changes": "the etchant", "here": "HCl"}, {"series": "A molecule breaks one of a surface atom's bonds (the etchant: HCl; the proton's relay: none; the surface: Si(100)-(2×1), with one Cl on each dimer atom; the site: 1; the atom's end groups: Cl; the atom's bonds to the solid: 3; the reacting element: Sn; the kind of bond: one to the solid)", "what_changes": "the bond", "here": "to *SiCl (a dimer bond)"}, {"series": "A molecule breaks one of a surface atom's bonds (the etchant: HCl; the proton's relay: none; the surface: Si(100)-(2×1), with one Cl on each dimer atom; the site: 1; the bond: to *SiCl (a dimer bond); the atom's end groups: Cl; the atom's bonds to the solid: 3)", "what_changes": "the reacting element", "here": "Sn"}, {"series": "A molecule breaks one of a surface atom's bonds (the etchant: HCl; the proton's relay: none; the surface: Si(100)-(2×1), with one Cl on each dimer atom; the site: 1; the atom's end groups at first: Cl; the reacting element: Sn; the kind of bond: one to the solid; the earlier steps' gas: Cl₂)", "what_changes": "the number of earlier steps on that atom, and where an atom has unlike bonds the one that breaks", "here": "0, (*Si)₂(*SiCl)SnCl, bond to *SiCl (a dimer bond)"}, {"series": "A molecule breaks one of a surface atom's bonds (the etchant: HX; the proton's relay: none; the surface: Si(100)-(2×1), with one X on each dimer atom; the site: 1; the bond: to *SiX (a dimer bond); the atom's end groups: X; the atom's bonds to the solid: 3; the reacting element: Sn)", "what_changes": "the halogen X", "here": "Cl"}], "method": {"slab": "The slab was cut from the bulk crystal, with 7 atomic layers and an H-capped back. The lowest 2 layers and their H are held. For this record DFT relaxed all but the 32 held atoms of the slab's 80 (SnSi₅₅H₁₆Cl₈), in a periodic cell of 10.87 by 10.87 Å at 90° (1.18 nm²) that is 27.5 Å high. The cell's sides and the held atoms' places were set beforehand, with our DFT code, another plane-wave PAW code.", "dft": "Plane-wave PAW DFT in VASP 6.6.1, with a cutoff of 500 eV, a 2×2 mesh of k-points shifted from Γ by 0.5 and 0.5 of a step, Gaussian smearing of 0.01 eV and a dipole correction. Each gas is one molecule in a box, at the same cutoff. The PAW datasets are VASP's Cl_h, H_GW, Si and Sn_d, whose projectors are applied in real space on slabs. Structures were converged on r²SCAN+rVV10's own forces, to 0.03 eV/Å unless a doubt says otherwise, by our optimiser, in which a learned potential only chooses the next point. Each energy is then a single point from a fresh start, with its total moment held at a whole number. Where a closed shell on a slab had orbitals that polarise easily, or a narrow gap, a start with opposed moments was tried too, and a triplet if that won, if the gap was narrow or, in r²SCAN+rVV10, if one atom had filled and empty levels close together. A molecule with a small gap was tried at other total moments. Other methods began from r²SCAN+rVV10's moments, and on a slab kept an open shell's total. The lowest state is given, and that search can miss a lower one. The values in HSE06-D3(BJ), rev-vdW-DF2 and RPBE are such single points on r²SCAN+rVV10's structures, and not those methods' own minima or saddles. RPBE has no dispersion term, so can put a state that dispersion binds, as it does a large adsorbed molecule, far too high. Short launches in RPBE start each run, seed its spins, and print the charges of r²SCAN+rVV10's orbitals, which they then hold still. Their energies and forces, of which VASP can warn, aren't used. HSE06's exact exchange is on VASP's coarser grid (PRECFOCK = Fast), which by an estimate puts about 1% of such cases off by 0.02 to 0.05 eV, or over 10% of a small value.", "search": "Paths were searched with the potential PET-MAD (PET-MAD-S 1.6, learned from r²SCAN without spin), with D3(BJ) added. From 1 choice of reacting atoms it relaxed 105 poses with the bonds half made, tried to climb from 11 of them to saddles, and drove the bonds from 10 other starts, and found 21 paths, repeats included. 3 of the lowest paths were then tried in DFT. The record gives one that runs downhill from the gas if there is one, and otherwise the lowest, preferring those without side reactions. Each saddle has a negative curvature in DFT, and was followed down on both sides. A lower path, or another reaction altogether, may exist. Any barrier between the gas and the path's start wasn't searched for in DFT. Beside those counts, a second search from 29 new starts, with another learned potential, offered DFT two further paths. The lowest product was also sought by a second search, from new starts.", "clusters": "A value “on a cluster” is the slab's in HSE06-D3(BJ), plus the named method's less HSE06-D3(BJ)'s on H13Cl3Si8Sn, which is cut from each structure around the reacting atoms, with H on its 12 cut bonds. A gas is its own cluster. Those runs are PySCF's, all-electron and scalar-relativistic (X2C), with density fitting and no counterpoise correction. The functionals are in x2c-TZVPPall with added diffuse functions, and the VV10 and rVV10 terms are evaluated on densities that were converged without them. Whatever the cluster leaves out, such as most of a molecule's binding by dispersion, stays the hybrid's. As a test of the cut, the change from r²SCAN+rVV10 to HSE06-D3(BJ) in the barrier differs by 0.02 eV between cluster and slab, or 1% of that value. In six steps of deposition, ωB97M-V's values on a cluster lay a mean 0.07 eV (6%) from its values on the whole slab in our DFT code, mostly binding more, and 0.19 eV (25%) for one adsorption.", "zero_point_terms": "They are harmonic, from the vibrations of 10 atoms at and around the reacting bonds, with all the others held. DFT's are from central differences of 0.03 Å, which soften the turning of an X–H, so that a free H₂'s or HF's reads up to about 200i cm⁻¹. "}, "known_errors": ["Where 17 saddles from the same search were set against experiments, mostly for small molecules on silicon and metals, r²SCAN+rVV10's energy from the gas was off by 0.38 eV on average (70% of their mean size), and too low in 16. Against seven measured activation energies of eliminations from silanes, halodisilanes and germanes in the gas, r²SCAN+rVV10 with zero-point terms was off by 0.18 eV on average (8%), and missed our mark on the changes between like reactions (0.28 eV off, or about 100% of their mean size). On those molecules ωB97M-V (7%) and CCSD(T) (5%) met our marks. The highest step of one atom's removal didn't predict the measured activation energies of eight whole etches of Si and SiO₂, and missed our mark. Three of those, all by halogens or their atoms, had a stage for which no path to a stable product was found, and the other five were off by 0.8 eV on average (about 80%). These checks, and any counts of repeated searches, are from calculations in our DFT code, another code. The quickest 26 of 28 steps that were searched afresh in both codes had the same sort of outcome, though in one a search found only a part of the path. Their r²SCAN+rVV10 barriers and other energies differed by a mean 0.018 eV (under 2%), and by at most 0.05 eV but for two reaction energies (0.13 and 0.28 eV), whose searches probably found different products. The other 2 weren't compared.", "In a random 44 steps with a whole barrier, a harder search from another seed moved that by a mean 0.04 eV (3%), and lowered no highest saddle by over 0.05 eV, but in two it found only a barrier 0.3 or 0.5 eV (5 or 48%) higher. Of eight with a partial or stray path, it lowered one by 1.05 eV (75% of those barriers' mean). Of 11 with no barrier, it gave a saddle in one. ", "Energies are electronic ones, extrapolated to no smearing, with no zero-point, thermal or entropy terms and no spin–orbit coupling. They hold for this slab and coverage, and the slab's size wasn't varied for this case."], "reacting_bonds": {"mechanism_searched": "The reacting Sn atom gains Cl, and the Si atom from which it parts gains H.", "site_and_mechanism": "directly", "bonds_to_form": ["Sn49–Cl81", "Si52–H82"], "bonds_to_break": ["Cl81–H82", "Sn49–Si52"]}, "outcome": "One saddle was found on the path.", "values": [{"quantity": "barrier", "definition": "The energy of the saddle less that of the path's start.", "eV": {"r²SCAN+rVV10": 1.58, "HSE06-D3(BJ)": 1.77, "rev-vdW-DF2": 1.5, "RPBE": 2.16, "ωB97M-V on a cluster": 1.93}, "agreement": "The slab's 3 methods with dispersion span 0.27 eV, or 17% of r²SCAN+rVV10's value.", "zero_point_term_to_add_eV": {"r²SCAN+rVV10": -0.06}}, {"quantity": "saddle's energy from the gas", "definition": "The energy of the saddle less that of the reactants apart. It's negative where the saddle lies below the gas's level.", "eV": {"r²SCAN+rVV10": 1.38, "HSE06-D3(BJ)": 1.56, "rev-vdW-DF2": 1.3, "RPBE": 2.18, "ωB97M-V on a cluster": 1.75}, "agreement": "The slab's 3 methods with dispersion agree on the sign, and span 0.26 eV, or 19% of r²SCAN+rVV10's value. RPBE, without dispersion, has the same sign as r²SCAN+rVV10.", "zero_point_term_to_add_eV": {"r²SCAN+rVV10": -0.03}}, {"quantity": "reverse barrier", "definition": "The energy of the saddle less that of the path's end.", "eV": {"r²SCAN+rVV10": 1.28, "HSE06-D3(BJ)": 1.36, "rev-vdW-DF2": 1.17, "RPBE": 1.16, "ωB97M-V on a cluster": 1.6}, "agreement": "The slab's 3 methods with dispersion span 0.19 eV, or 15% of r²SCAN+rVV10's value.", "zero_point_term_to_add_eV": {"r²SCAN+rVV10": -0.09}}, {"quantity": "adsorption energy", "definition": "The energy of the path's start less that of the reactants apart. It's negative where the gas binds, before it reacts. Only places near the reacting sites were searched.", "eV": {"r²SCAN+rVV10": -0.2, "HSE06-D3(BJ)": -0.21, "rev-vdW-DF2": -0.19, "RPBE": 0.02, "ωB97M-V on a cluster": -0.18}, "agreement": "The slab's 3 methods with dispersion agree on the sign, and span 0.02 eV, or 10% of r²SCAN+rVV10's value.", "zero_point_term_to_add_eV": {"r²SCAN+rVV10": 0.03}}, {"quantity": "reaction energy", "definition": "The energy of the path's end less that of the reactants apart. It's negative where the step releases energy. The product is the minimum in which this path ends, and may not be the lowest.", "eV": {"r²SCAN+rVV10": 0.1, "HSE06-D3(BJ)": 0.2, "rev-vdW-DF2": 0.13, "RPBE": 1.02, "ωB97M-V on a cluster": 0.15}, "agreement": "The slab's 3 methods with dispersion agree on the sign, and span 0.10 eV. RPBE, without dispersion, has the same sign as r²SCAN+rVV10.", "zero_point_term_to_add_eV": {"r²SCAN+rVV10": 0.06}}], "rate_constants": {"about": "log₁₀ of rates in s⁻¹ over one saddle at one site, by harmonic transition-state theory. Each takes its method's energies, and r²SCAN+rVV10's quantum vibrations of the atoms that the zero-point terms cover, with those under 50 cm⁻¹ raised to that. The spread is that of the methods with dispersion. It isn't the whole error, since tunnelling, other paths, anharmonic motion and the other atoms' entropy are left out. None is given where a barrier is too low for the theory, or from a molecule that the method binds by under 3kT. They haven't been checked against measurements, and aren't rates of growth or etching.", "tables": [{"of": "From the gas over the saddle. It's for a free site and an ideal gas at 1 Torr, and holds while adsorbed molecules mostly desorb again. None is given where they would mostly fill the site.", "rates": [{"celsius": 25, "log10_per_second": {"r²SCAN+rVV10": -20.2, "HSE06-D3(BJ)": -23.1, "rev-vdW-DF2": -18.9, "RPBE": -33.6, "ωB97M-V on a cluster": -26.4}, "spread_in_decades": 7.5}, {"celsius": 250, "log10_per_second": {"r²SCAN+rVV10": -10.4, "HSE06-D3(BJ)": -12.0, "rev-vdW-DF2": -9.6, "RPBE": -18.0, "ωB97M-V on a cluster": -13.9}, "spread_in_decades": 4.3}, {"celsius": 600, "log10_per_second": {"r²SCAN+rVV10": -5.0, "HSE06-D3(BJ)": -6.0, "rev-vdW-DF2": -4.6, "RPBE": -9.6, "ωB97M-V on a cluster": -7.1}, "spread_in_decades": 2.5}]}, {"of": "From the path's start over the saddle. The molecule can desorb instead, so this doesn't rank gases by how readily they react.", "rates": [{"celsius": 25, "log10_per_second": {"r²SCAN+rVV10": -13.9, "HSE06-D3(BJ)": -17.1, "rev-vdW-DF2": -12.5, "RPBE": null, "ωB97M-V on a cluster": -19.8}, "spread_in_decades": 7.3}, {"celsius": 250, "log10_per_second": {"r²SCAN+rVV10": -3.0, "HSE06-D3(BJ)": -4.8, "rev-vdW-DF2": -2.2, "RPBE": null, "ωB97M-V on a cluster": -6.4}, "spread_in_decades": 4.2}]}, {"of": "Backwards from the path's end over the saddle.", "rates": [{"celsius": 25, "log10_per_second": {"r²SCAN+rVV10": -7.1, "HSE06-D3(BJ)": -8.5, "rev-vdW-DF2": -5.3, "RPBE": -5.1, "ωB97M-V on a cluster": -12.5}, "spread_in_decades": 7.2}, {"celsius": 250, "log10_per_second": {"r²SCAN+rVV10": 1.7, "HSE06-D3(BJ)": 0.9, "rev-vdW-DF2": 2.7, "RPBE": 2.8, "ωB97M-V on a cluster": -1.4}, "spread_in_decades": 4.1}, {"celsius": 600, "log10_per_second": {"r²SCAN+rVV10": 6.4, "HSE06-D3(BJ)": 5.9, "rev-vdW-DF2": 7.0, "RPBE": 7.1, "ωB97M-V on a cluster": 4.5}, "spread_in_decades": 2.5}]}]}, "notes": ["A separate search over sites and conformers found no product of this equation alone that lies more than 0.05 eV below this path's."], "states": {"about": "All of these are r²SCAN+rVV10's, unless a key names another method. An atom's number is its place in the cell, and a bonded neighbour is any atom within about 1.3 times the sum of the covalent radii, which at a saddle can be a mere contact. Energies count from the surface before the step, with any arriving gas far away. An imaginary wavenumber is from DFT's curvature along a direction that the optimiser's model gave, so its size is roughly a lower limit. Stiff vibrations are the harmonic ones above 1300 cm⁻¹, of the atoms around the reacting bonds alone. A slab's gap and edges are those of the whole thin slab at its k-points, surface states and underside included, so they aren't the material's own. Those points omit Γ, so they can overstate even the slab's gap, and serve only to compare states. Where a molecule has no bound empty level, its LUMO is a state of its box. The dipole is the whole cell's, and is positive where its positive end is on top. Bader's charges are left out where their basins were doubtful, and on a slab with covalent bonds between like atoms, where their signs can mislead. Hirshfeld's are on another scale, and are usually several times smaller. ", "in_order": [{"state": "the surface before the step", "is": "a minimum", "lengths_Å": {"Sn49–Si52": 2.63}, "bonded_neighbours_Å": {"Sn49": "Cl73 2.34, Si41 2.57, Si48 2.57, Si52 2.63", "Si52": "Cl76 2.05, Si44 2.35, Si43 2.35, Sn49 2.63"}, "hirshfeld_charges_e": {"Sn49": 0.21, "Si52": 0.09}, "gap_eV": {"r²SCAN+rVV10": 1.48, "HSE06-D3(BJ)": 1.92}, "band_edges_from_the_vacuum_eV": {"r²SCAN+rVV10": {"highest_filled": -6.24, "lowest_empty": -4.77}, "HSE06-D3(BJ)": {"highest_filled": -6.58, "lowest_empty": -4.66}}, "dipole_e_Å": -0.73}, {"state": "the arriving gas", "is": "a molecule of HCl", "lengths_Å": {"Cl81–H82": 1.28}, "stiff_vibrations_per_cm": [2979], "bonded_neighbours_Å": {"Cl81": "H82 1.28", "H82": "Cl81 1.28"}, "hirshfeld_charges_e": {"Cl81": -0.11, "H82": 0.11}, "homo_lumo_gap_eV": {"r²SCAN+rVV10": 7.79, "HSE06-D3(BJ)": 8.3}}, {"state": "the path's start", "is": "a minimum", "energy_eV": -0.2, "lengths_Å": {"Sn49–Cl81": 5.03, "Si52–H82": 4.4, "Cl81–H82": 1.29, "Sn49–Si52": 2.63}, "stiff_vibrations_per_cm": [2818], "bonded_neighbours_Å": {"Sn49": "Cl73 2.36, Si48 2.57, Si41 2.57, Si52 2.63", "Si52": "Cl76 2.05, Si43 2.35, Si44 2.35, Sn49 2.63", "Cl81": "H82 1.29", "H82": "Cl81 1.29"}, "hirshfeld_charges_e": {"Sn49": 0.21, "Si52": 0.09, "Cl81": -0.14, "H82": 0.06}, "gap_eV": {"r²SCAN+rVV10": 1.49, "HSE06-D3(BJ)": 1.92}, "dipole_e_Å": -0.93}, {"state": "the saddle", "is": "a saddle", "energy_eV": 1.38, "lengths_Å": {"Sn49–Cl81": 2.92, "Si52–H82": 1.7, "Cl81–H82": 1.73, "Sn49–Si52": 3.11}, "angles_deg": {"H82–Cl81–Sn49": 44, "Si52–Sn49–Cl81": 65, "Cl81–H82–Si52": 143, "Sn49–Si52–H82": 38}, "imaginary_wavenumber_per_cm": 802, "bonded_neighbours_Å": {"Sn49": "H82 2.05, Cl73 2.32, Cl81 2.92, Si41 2.58, Si48 2.58, Si52 3.11", "Si52": "H82 1.70, Cl76 2.05, Si43 2.33, Si44 2.35, Sn49 3.11", "Cl81": "Sn49 2.92", "H82": "Si52 1.70, Sn49 2.05"}, "hirshfeld_charges_e": {"Sn49": 0.32, "Si52": 0.12, "Cl81": -0.18, "H82": -0.04}, "gap_eV": {"r²SCAN+rVV10": 1.37, "HSE06-D3(BJ)": 1.82}, "dipole_e_Å": -0.86}, {"state": "the path's end", "is": "a minimum", "energy_eV": 0.1, "lengths_Å": {"Sn49–Cl81": 2.35, "Si52–H82": 1.49, "Cl81–H82": 2.71, "Sn49–Si52": 3.65}, "stiff_vibrations_per_cm": [2173], "bonded_neighbours_Å": {"Sn49": "H82 2.16, Cl81 2.35, Cl73 2.39, Si48 2.57, Si41 2.62", "Si52": "H82 1.49, Cl76 2.03, Si44 2.33, Si43 2.33", "Cl81": "Sn49 2.35", "H82": "Si52 1.49, Sn49 2.16"}, "hirshfeld_charges_e": {"Sn49": 0.33, "Si52": 0.15, "Cl81": -0.16, "H82": -0.1}, "gap_eV": {"r²SCAN+rVV10": 1.44, "HSE06-D3(BJ)": 1.88}, "dipole_e_Å": -0.77, "other_bonds_since_the_reactants": "Sn49–H82 formed"}]}, "structures": {"about": "Positions in Å of the reacting groups and the atoms that hold them, with the vacuum along +z. The minima and saddles are r²SCAN+rVV10's. The slab is periodic in its plane, so two bonded atoms may be printed a cell apart.", "the path's start": "Si41 4.19 6.83 13.71; Si43 4.02 1.41 13.73; Si44 6.75 4.13 13.73; Si48 1.32 3.96 13.71; Sn49 3.22 4.93 15.13; Si52 5.08 3.07 15.00; Cl73 2.63 5.46 17.34; Cl76 5.70 2.45 16.85; Cl81 5.51 5.33 19.58; H82 4.54 5.32 18.74", "the saddle": "Si41 4.23 6.87 13.77; Si43 3.97 1.38 13.67; Si44 6.76 4.15 13.77; Si48 1.31 3.91 13.69; Sn49 2.99 5.14 15.22; Si52 5.16 2.92 14.96; Cl73 1.80 5.49 17.19; Cl76 5.97 1.87 16.52; Cl81 5.20 5.34 17.13; H82 4.63 4.18 15.98", "the path's end": "Si41 4.14 6.86 13.76; Si43 4.04 1.34 13.67; Si44 6.81 4.15 13.71; Si48 1.35 3.89 13.70; Sn49 2.63 5.42 15.33; Si52 5.25 2.91 14.91; Cl73 0.49 5.95 16.25; Cl76 5.77 2.36 16.80; Cl81 3.58 5.08 17.45; H82 4.19 3.94 15.07"}, "run_times": ["search for the step's paths with the learned potential PET-MAD and D3(BJ) (82 atoms): 2,014 s on 16 vCPUs (AMD EPYC).", "starts for a second search with the learned potential PET-MAD and D3(BJ) (82 atoms): 227 s on 8 vCPUs (AMD EPYC).", "searches for saddles and their ends with a learned potential, and not DFT (82 atoms): 65 s on one shared H100.", "single points on a second search's paths with the learned potential PET-MAD and D3(BJ) (82 atoms): 43 s on 4 vCPUs (AMD EPYC).", "search for the lowest product with the learned potential PET-MAD and D3(BJ) (82 atoms): 165 s on 16 vCPUs (AMD EPYC).", "first guesses at the step's saddles with the learned potential PET-MAD and D3(BJ) (82 atoms): 274 s on 16 vCPUs (AMD EPYC).", "relaxations with a learned potential, and not DFT (82 atoms): 32 s on one shared H100.", "checks of the proposed structures with the learned potential PET-MAD and D3(BJ) (82 atoms): 18 s on 8 vCPUs (Intel Xeon).", "single points of a molecule or a capped cluster in HSE06-D3(BJ), ωB97M-V, r²SCAN+rVV10, in a triple-zeta basis, in PySCF, 4 runs (23 to 25 atoms): 267 to 443 s each on 16 vCPUs (AMD EPYC).", "single points of a molecule or a capped cluster in HSE06-D3(BJ), ωB97M-V, r²SCAN+rVV10, in a triple-zeta basis, in PySCF (2 atoms): 6 s on 8 vCPUs (AMD EPYC)."]}